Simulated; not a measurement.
{"series": "N atoms in place of O in amorphous In–Ga–Zn oxides with In:Zn = 3:1", "what_changes": "Ga's share of the cations, and the rate of cooling where the members' names differ in it", "about": "These values are gathered from the members' own records, and the series may have further members that aren't given here. A pair of members is compared in the methods that have both. The methods disagree on it if two put it in opposite orders, each by more than any stated margin, and it's otherwise too close to tell if one is within that margin. Signs are counted likewise. A percentage is null where the mean size is within the margin. Agreement between methods doesn't show that they're right.", "quantities": [{"quantity": "the mean over sites of the level (+1/−1) from the conduction edge, in eV", "methods_and_checks": ["Plane-wave PAW DFT in our DFT code, in periodic amorphous cells of about 72 metal atoms that a learned potential quenched and r²SCAN relaxed. r²SCAN found the structures, and the hybrids are single points there. DD-PBE0 has 1/ε∞ of exact exchange, and HISS is a double range-separated hybrid. Each site is an O that was chosen at random, apart from its cell's others. \"HSE06, relaxed\" is no single point, but has each structure converged again in HSE06. At each charge DFT relaxed starting structures about the site. Where a first round of those gave a form of the wanted sort, with an even number of electrons, a learned potential proposed more. The lowest form of that sort was taken, which needn't be the lowest in the cell. Where hops were searched, it then settled, step by step, into any lower minimum that it reaches with its charge kept, either over less than 0.2 eV or, if that minimum is no hop away, by a way no higher than its lowest hop. The film wasn't annealed about it. At −1 it's the ion N³⁻ at the chosen O's site, or within 2.5 Å of it. At 0 that N has one hole, and at +1 it's bonded to a neighbouring O, wherever the two then lie. A lone N with two holes, or one that is bonded to several O, wasn't searched. A single hole counts as trapped if two atoms have at least 0.45 of its spin in r²SCAN, by Hirshfeld's moments. r²SCAN tends to spread a hole, and to distort the film too little about it. It may find none where a hybrid would, and the hybrids' single points may bind one too weakly. That, or a missed form, would make the correlation energy U too low. A formation energy has the Fermi level at the same method's conduction edge, counts N from ½N₂ and O from ½O₂ at rest, and has Kumagai and Oba's correction for a charge's images. A level (q/q′) is the Fermi level at which those charges' lowest forms tie. Unless they say otherwise, levels are counted from the same method's conduction edge in the perfect cell, with its atoms at rest, so a positive one is in the band. The valence edge is that cell's highest filled level, and a level under it means that the holes would rather be in the band. Two charges' forms may lie at different places, and what is calculated from both then includes the energy of that move. A site that has no such form, as one that traps nothing, has no value. Two sites that lead to one form count once. The methods share their sites, so they can agree on a difference that is only the sites' scatter. At 30 sites of ten such defects in three compositions, r²SCAN's search was repeated with up to twice the starts and other random shakes. Of their 55 forms, 51 kept their energy within 0.05 eV. The other four differed by 0.3 to 0.5 eV (20 to 35% of r²SCAN's mean gap), two each way, so a search can miss a lower form. In cells four times as large, relaxed again in r²SCAN at the lower cutoff and with no new search, 55 formation energies moved by 0.13 eV, and 39 levels by 0.12 (root mean squares; both about 9% of that gap). Those of charged added O, of two holes and of two trapped electrons moved by up to 0.5. At the same structures, 16 r²SCAN levels differed in VASP by 0.04 eV, and 47 formation energies by 0.08 (root mean squares; 3 and 6% of that gap). From each method's conduction edge, 27 two-electron levels of added O, and of N, F or Cl in an O's place, lay on average 0.60 eV higher in r²SCAN than in the RPA with G₀W₀'s edge, and 0.42 higher in HSE06 (20 and 14% of G₀W₀'s gap). DD-PBE0's and HISS's differed from the RPA's by 2 and 4% of it (root mean squares). No energy or level of this defect in an amorphous film was compared with a measurement, so those and their trends with composition are unchecked. In crystals, the enthalpies of making Zn₃N₂, GaN and InN from their metals' oxides and N₂, with O₂ given off, were compared with measured ones, at 298 K and with r²SCAN's harmonic modes. HSE06's were 8% too low (0.39 eV for each N; a root mean square), which misses our bar of 0.2 eV, DD-PBE0's 8%, r²SCAN's 6% and HISS's 3%. HSE06's changes between metals were off by 22% of the measured changes, within our bar of 50%. In crystalline ZnO, the (0/−1) level's depth under the conduction edge was compared with a measured optical threshold. HSE06's was 45% too shallow (0.95 eV), which misses our bar of 0.3 eV, r²SCAN's 72%, DD-PBE0's 30% and HISS's 27%, though a threshold can overstate a level's depth. There HSE06 puts most of the neutral form's hole on N, as is observed. The level's change between oxides is unchecked. HSE06's gap of amorphous InGaZnO₄ is 21% under measured ones, and DD-PBE0's and HISS's are 8 to 9% over."], "members": [{"member": "In:Ga:Zn = 3:1:1, cooled at 10 K/ps", "note": "Over 15 of 16 sites, with a standard error of about 0.08.", "r²SCAN": -0.35, "HSE06": -0.49, "DD-PBE0": -0.84, "HISS": -0.9, "HSE06, relaxed": -0.53}, {"member": "In:Ga:Zn = 3:2:1, cooled at 10 K/ps", "note": "Over 13 of 16 sites, with a standard error of about 0.07.", "r²SCAN": -0.7, "HSE06": -0.87, "DD-PBE0": -1.25, "HISS": -1.31, "HSE06, relaxed": -0.91}], "agreement": {"margin": 0.12, "all methods": {"on_each_member's_sign": {"agree": 2, "disagree": 0}, "on_each_pair's_order": {"agree": 1, "disagree": 0}}, "HSE06 against r²SCAN": {"on_each_member's_sign": {"agree": 2, "disagree": 0}, "on_each_pair's_order": {"agree": 1, "disagree": 0}, "mean_difference": -0.155, "mean_absolute_difference_as_percent_of_the_mean_size": 29.5, "mean_absolute_difference_in_changes_between_members_as_percent_of_their_mean_size": 8.6}, "DD-PBE0 against r²SCAN": {"on_each_member's_sign": {"agree": 2, "disagree": 0}, "on_each_pair's_order": {"agree": 1, "disagree": 0}, "mean_difference": -0.52, "mean_absolute_difference_as_percent_of_the_mean_size": 99.0, "mean_absolute_difference_in_changes_between_members_as_percent_of_their_mean_size": 17.1}, "HISS against r²SCAN": {"on_each_member's_sign": {"agree": 2, "disagree": 0}, "on_each_pair's_order": {"agree": 1, "disagree": 0}, "mean_difference": -0.58, "mean_absolute_difference_as_percent_of_the_mean_size": 110.5, "mean_absolute_difference_in_changes_between_members_as_percent_of_their_mean_size": 17.1}, "HSE06, relaxed against r²SCAN": {"on_each_member's_sign": {"agree": 2, "disagree": 0}, "on_each_pair's_order": {"agree": 1, "disagree": 0}, "mean_difference": -0.195, "mean_absolute_difference_as_percent_of_the_mean_size": 37.1, "mean_absolute_difference_in_changes_between_members_as_percent_of_their_mean_size": 8.6}}}, {"quantity": "the mean over sites of the level (+1/0) from the conduction edge, in eV", "methods_and_checks": ["Plane-wave PAW DFT in our DFT code, in periodic amorphous cells of about 72 metal atoms that a learned potential quenched and r²SCAN relaxed. r²SCAN found the structures, and the hybrids are single points there. DD-PBE0 has 1/ε∞ of exact exchange, and HISS is a double range-separated hybrid. Each site is an O that was chosen at random, apart from its cell's others. \"HSE06, relaxed\" is no single point, but has each structure converged again in HSE06. At each charge DFT relaxed starting structures about the site. Where a first round of those gave a form of the wanted sort, with an even number of electrons, a learned potential proposed more. The lowest form of that sort was taken, which needn't be the lowest in the cell. Where hops were searched, it then settled, step by step, into any lower minimum that it reaches with its charge kept, either over less than 0.2 eV or, if that minimum is no hop away, by a way no higher than its lowest hop. The film wasn't annealed about it. At −1 it's the ion N³⁻ at the chosen O's site, or within 2.5 Å of it. At 0 that N has one hole, and at +1 it's bonded to a neighbouring O, wherever the two then lie. A lone N with two holes, or one that is bonded to several O, wasn't searched. A single hole counts as trapped if two atoms have at least 0.45 of its spin in r²SCAN, by Hirshfeld's moments. r²SCAN tends to spread a hole, and to distort the film too little about it. It may find none where a hybrid would, and the hybrids' single points may bind one too weakly. That, or a missed form, would make the correlation energy U too low. A formation energy has the Fermi level at the same method's conduction edge, counts N from ½N₂ and O from ½O₂ at rest, and has Kumagai and Oba's correction for a charge's images. A level (q/q′) is the Fermi level at which those charges' lowest forms tie. Unless they say otherwise, levels are counted from the same method's conduction edge in the perfect cell, with its atoms at rest, so a positive one is in the band. The valence edge is that cell's highest filled level, and a level under it means that the holes would rather be in the band. Two charges' forms may lie at different places, and what is calculated from both then includes the energy of that move. A site that has no such form, as one that traps nothing, has no value. Two sites that lead to one form count once. The methods share their sites, so they can agree on a difference that is only the sites' scatter. At 30 sites of ten such defects in three compositions, r²SCAN's search was repeated with up to twice the starts and other random shakes. Of their 55 forms, 51 kept their energy within 0.05 eV. The other four differed by 0.3 to 0.5 eV (20 to 35% of r²SCAN's mean gap), two each way, so a search can miss a lower form. In cells four times as large, relaxed again in r²SCAN at the lower cutoff and with no new search, 55 formation energies moved by 0.13 eV, and 39 levels by 0.12 (root mean squares; both about 9% of that gap). Those of charged added O, of two holes and of two trapped electrons moved by up to 0.5. At the same structures, 16 r²SCAN levels differed in VASP by 0.04 eV, and 47 formation energies by 0.08 (root mean squares; 3 and 6% of that gap). From each method's conduction edge, 27 two-electron levels of added O, and of N, F or Cl in an O's place, lay on average 0.60 eV higher in r²SCAN than in the RPA with G₀W₀'s edge, and 0.42 higher in HSE06 (20 and 14% of G₀W₀'s gap). DD-PBE0's and HISS's differed from the RPA's by 2 and 4% of it (root mean squares). No energy or level of this defect in an amorphous film was compared with a measurement, so those and their trends with composition are unchecked. In crystals, the enthalpies of making Zn₃N₂, GaN and InN from their metals' oxides and N₂, with O₂ given off, were compared with measured ones, at 298 K and with r²SCAN's harmonic modes. HSE06's were 8% too low (0.39 eV for each N; a root mean square), which misses our bar of 0.2 eV, DD-PBE0's 8%, r²SCAN's 6% and HISS's 3%. HSE06's changes between metals were off by 22% of the measured changes, within our bar of 50%. In crystalline ZnO, the (0/−1) level's depth under the conduction edge was compared with a measured optical threshold. HSE06's was 45% too shallow (0.95 eV), which misses our bar of 0.3 eV, r²SCAN's 72%, DD-PBE0's 30% and HISS's 27%, though a threshold can overstate a level's depth. There HSE06 puts most of the neutral form's hole on N, as is observed. The level's change between oxides is unchecked. HSE06's gap of amorphous InGaZnO₄ is 21% under measured ones, and DD-PBE0's and HISS's are 8 to 9% over."], "members": [{"member": "In:Ga:Zn = 3:1:1, cooled at 10 K/ps", "note": "Over 14 of 16 sites, with a standard error of about 0.08.", "r²SCAN": -0.4, "HSE06": -0.4, "DD-PBE0": -0.76, "HISS": -0.94, "HSE06, relaxed": -0.43}, {"member": "In:Ga:Zn = 3:2:1, cooled at 10 K/ps", "note": "Over 15 of 16 sites, with a standard error of about 0.09.", "r²SCAN": -0.78, "HSE06": -0.81, "DD-PBE0": -1.2, "HISS": -1.38, "HSE06, relaxed": -0.84}], "agreement": {"margin": 0.13, "all methods": {"on_each_member's_sign": {"agree": 2, "disagree": 0}, "on_each_pair's_order": {"agree": 1, "disagree": 0}}, "HSE06 against r²SCAN": {"on_each_member's_sign": {"agree": 2, "disagree": 0}, "on_each_pair's_order": {"agree": 1, "disagree": 0}, "mean_difference": -0.015, "mean_absolute_difference_as_percent_of_the_mean_size": 2.5, "mean_absolute_difference_in_changes_between_members_as_percent_of_their_mean_size": 7.9}, "DD-PBE0 against r²SCAN": {"on_each_member's_sign": {"agree": 2, "disagree": 0}, "on_each_pair's_order": {"agree": 1, "disagree": 0}, "mean_difference": -0.39, "mean_absolute_difference_as_percent_of_the_mean_size": 66.1, "mean_absolute_difference_in_changes_between_members_as_percent_of_their_mean_size": 15.8}, "HISS against r²SCAN": {"on_each_member's_sign": {"agree": 2, "disagree": 0}, "on_each_pair's_order": {"agree": 1, "disagree": 0}, "mean_difference": -0.57, "mean_absolute_difference_as_percent_of_the_mean_size": 96.6, "mean_absolute_difference_in_changes_between_members_as_percent_of_their_mean_size": 15.8}, "HSE06, relaxed against r²SCAN": {"on_each_member's_sign": {"agree": 2, "disagree": 0}, "on_each_pair's_order": {"agree": 1, "disagree": 0}, "mean_difference": -0.045, "mean_absolute_difference_as_percent_of_the_mean_size": 7.6, "mean_absolute_difference_in_changes_between_members_as_percent_of_their_mean_size": 7.9}}}, {"quantity": "the mean over sites of the level (0/−1) from the conduction edge, in eV", "methods_and_checks": ["Plane-wave PAW DFT in our DFT code, in periodic amorphous cells of about 72 metal atoms that a learned potential quenched and r²SCAN relaxed. r²SCAN found the structures, and the hybrids are single points there. DD-PBE0 has 1/ε∞ of exact exchange, and HISS is a double range-separated hybrid. Each site is an O that was chosen at random, apart from its cell's others. \"HSE06, relaxed\" is no single point, but has each structure converged again in HSE06. At each charge DFT relaxed starting structures about the site. Where a first round of those gave a form of the wanted sort, with an even number of electrons, a learned potential proposed more. The lowest form of that sort was taken, which needn't be the lowest in the cell. Where hops were searched, it then settled, step by step, into any lower minimum that it reaches with its charge kept, either over less than 0.2 eV or, if that minimum is no hop away, by a way no higher than its lowest hop. The film wasn't annealed about it. At −1 it's the ion N³⁻ at the chosen O's site, or within 2.5 Å of it. At 0 that N has one hole, and at +1 it's bonded to a neighbouring O, wherever the two then lie. A lone N with two holes, or one that is bonded to several O, wasn't searched. A single hole counts as trapped if two atoms have at least 0.45 of its spin in r²SCAN, by Hirshfeld's moments. r²SCAN tends to spread a hole, and to distort the film too little about it. It may find none where a hybrid would, and the hybrids' single points may bind one too weakly. That, or a missed form, would make the correlation energy U too low. A formation energy has the Fermi level at the same method's conduction edge, counts N from ½N₂ and O from ½O₂ at rest, and has Kumagai and Oba's correction for a charge's images. A level (q/q′) is the Fermi level at which those charges' lowest forms tie. Unless they say otherwise, levels are counted from the same method's conduction edge in the perfect cell, with its atoms at rest, so a positive one is in the band. The valence edge is that cell's highest filled level, and a level under it means that the holes would rather be in the band. Two charges' forms may lie at different places, and what is calculated from both then includes the energy of that move. A site that has no such form, as one that traps nothing, has no value. Two sites that lead to one form count once. The methods share their sites, so they can agree on a difference that is only the sites' scatter. At 30 sites of ten such defects in three compositions, r²SCAN's search was repeated with up to twice the starts and other random shakes. Of their 55 forms, 51 kept their energy within 0.05 eV. The other four differed by 0.3 to 0.5 eV (20 to 35% of r²SCAN's mean gap), two each way, so a search can miss a lower form. In cells four times as large, relaxed again in r²SCAN at the lower cutoff and with no new search, 55 formation energies moved by 0.13 eV, and 39 levels by 0.12 (root mean squares; both about 9% of that gap). Those of charged added O, of two holes and of two trapped electrons moved by up to 0.5. At the same structures, 16 r²SCAN levels differed in VASP by 0.04 eV, and 47 formation energies by 0.08 (root mean squares; 3 and 6% of that gap). From each method's conduction edge, 27 two-electron levels of added O, and of N, F or Cl in an O's place, lay on average 0.60 eV higher in r²SCAN than in the RPA with G₀W₀'s edge, and 0.42 higher in HSE06 (20 and 14% of G₀W₀'s gap). DD-PBE0's and HISS's differed from the RPA's by 2 and 4% of it (root mean squares). No energy or level of this defect in an amorphous film was compared with a measurement, so those and their trends with composition are unchecked. In crystals, the enthalpies of making Zn₃N₂, GaN and InN from their metals' oxides and N₂, with O₂ given off, were compared with measured ones, at 298 K and with r²SCAN's harmonic modes. HSE06's were 8% too low (0.39 eV for each N; a root mean square), which misses our bar of 0.2 eV, DD-PBE0's 8%, r²SCAN's 6% and HISS's 3%. HSE06's changes between metals were off by 22% of the measured changes, within our bar of 50%. In crystalline ZnO, the (0/−1) level's depth under the conduction edge was compared with a measured optical threshold. HSE06's was 45% too shallow (0.95 eV), which misses our bar of 0.3 eV, r²SCAN's 72%, DD-PBE0's 30% and HISS's 27%, though a threshold can overstate a level's depth. There HSE06 puts most of the neutral form's hole on N, as is observed. The level's change between oxides is unchecked. HSE06's gap of amorphous InGaZnO₄ is 21% under measured ones, and DD-PBE0's and HISS's are 8 to 9% over."], "members": [{"member": "In:Ga:Zn = 3:1:1, cooled at 10 K/ps", "note": "Over 15 of 16 sites, with a standard error of about 0.10.", "r²SCAN": -0.18, "HSE06": -0.47, "DD-PBE0": -0.8, "HISS": -0.73, "HSE06, relaxed": -0.51}, {"member": "In:Ga:Zn = 3:2:1, cooled at 10 K/ps", "note": "Over 14 of 16 sites, with a standard error of about 0.09.", "r²SCAN": -0.57, "HSE06": -0.87, "DD-PBE0": -1.23, "HISS": -1.18, "HSE06, relaxed": -0.92}], "agreement": {"margin": 0.15, "all methods": {"on_each_member's_sign": {"agree": 2, "disagree": 0}, "on_each_pair's_order": {"agree": 1, "disagree": 0}}, "HSE06 against r²SCAN": {"on_each_member's_sign": {"agree": 2, "disagree": 0}, "on_each_pair's_order": {"agree": 1, "disagree": 0}, "mean_difference": -0.295, "mean_absolute_difference_as_percent_of_the_mean_size": 78.7, "mean_absolute_difference_in_changes_between_members_as_percent_of_their_mean_size": 2.6}, "DD-PBE0 against r²SCAN": {"on_each_member's_sign": {"agree": 2, "disagree": 0}, "on_each_pair's_order": {"agree": 1, "disagree": 0}, "mean_difference": -0.64, "mean_absolute_difference_as_percent_of_the_mean_size": 170.7, "mean_absolute_difference_in_changes_between_members_as_percent_of_their_mean_size": 10.3}, "HISS against r²SCAN": {"on_each_member's_sign": {"agree": 2, "disagree": 0}, "on_each_pair's_order": {"agree": 1, "disagree": 0}, "mean_difference": -0.58, "mean_absolute_difference_as_percent_of_the_mean_size": 154.7, "mean_absolute_difference_in_changes_between_members_as_percent_of_their_mean_size": 15.4}, "HSE06, relaxed against r²SCAN": {"on_each_member's_sign": {"agree": 2, "disagree": 0}, "on_each_pair's_order": {"agree": 1, "disagree": 0}, "mean_difference": -0.34, "mean_absolute_difference_as_percent_of_the_mean_size": 90.7, "mean_absolute_difference_in_changes_between_members_as_percent_of_their_mean_size": 5.1}}}, {"quantity": "the mean over sites of the level (+1/−1) over the valence edge, in eV", "methods_and_checks": ["Plane-wave PAW DFT in our DFT code, in periodic amorphous cells of about 72 metal atoms that a learned potential quenched and r²SCAN relaxed. r²SCAN found the structures, and the hybrids are single points there. DD-PBE0 has 1/ε∞ of exact exchange, and HISS is a double range-separated hybrid. Each site is an O that was chosen at random, apart from its cell's others. \"HSE06, relaxed\" is no single point, but has each structure converged again in HSE06. At each charge DFT relaxed starting structures about the site. Where a first round of those gave a form of the wanted sort, with an even number of electrons, a learned potential proposed more. The lowest form of that sort was taken, which needn't be the lowest in the cell. Where hops were searched, it then settled, step by step, into any lower minimum that it reaches with its charge kept, either over less than 0.2 eV or, if that minimum is no hop away, by a way no higher than its lowest hop. The film wasn't annealed about it. At −1 it's the ion N³⁻ at the chosen O's site, or within 2.5 Å of it. At 0 that N has one hole, and at +1 it's bonded to a neighbouring O, wherever the two then lie. A lone N with two holes, or one that is bonded to several O, wasn't searched. A single hole counts as trapped if two atoms have at least 0.45 of its spin in r²SCAN, by Hirshfeld's moments. r²SCAN tends to spread a hole, and to distort the film too little about it. It may find none where a hybrid would, and the hybrids' single points may bind one too weakly. That, or a missed form, would make the correlation energy U too low. A formation energy has the Fermi level at the same method's conduction edge, counts N from ½N₂ and O from ½O₂ at rest, and has Kumagai and Oba's correction for a charge's images. A level (q/q′) is the Fermi level at which those charges' lowest forms tie. Unless they say otherwise, levels are counted from the same method's conduction edge in the perfect cell, with its atoms at rest, so a positive one is in the band. The valence edge is that cell's highest filled level, and a level under it means that the holes would rather be in the band. Two charges' forms may lie at different places, and what is calculated from both then includes the energy of that move. A site that has no such form, as one that traps nothing, has no value. Two sites that lead to one form count once. The methods share their sites, so they can agree on a difference that is only the sites' scatter. At 30 sites of ten such defects in three compositions, r²SCAN's search was repeated with up to twice the starts and other random shakes. Of their 55 forms, 51 kept their energy within 0.05 eV. The other four differed by 0.3 to 0.5 eV (20 to 35% of r²SCAN's mean gap), two each way, so a search can miss a lower form. In cells four times as large, relaxed again in r²SCAN at the lower cutoff and with no new search, 55 formation energies moved by 0.13 eV, and 39 levels by 0.12 (root mean squares; both about 9% of that gap). Those of charged added O, of two holes and of two trapped electrons moved by up to 0.5. At the same structures, 16 r²SCAN levels differed in VASP by 0.04 eV, and 47 formation energies by 0.08 (root mean squares; 3 and 6% of that gap). From each method's conduction edge, 27 two-electron levels of added O, and of N, F or Cl in an O's place, lay on average 0.60 eV higher in r²SCAN than in the RPA with G₀W₀'s edge, and 0.42 higher in HSE06 (20 and 14% of G₀W₀'s gap). DD-PBE0's and HISS's differed from the RPA's by 2 and 4% of it (root mean squares). No energy or level of this defect in an amorphous film was compared with a measurement, so those and their trends with composition are unchecked. In crystals, the enthalpies of making Zn₃N₂, GaN and InN from their metals' oxides and N₂, with O₂ given off, were compared with measured ones, at 298 K and with r²SCAN's harmonic modes. HSE06's were 8% too low (0.39 eV for each N; a root mean square), which misses our bar of 0.2 eV, DD-PBE0's 8%, r²SCAN's 6% and HISS's 3%. HSE06's changes between metals were off by 22% of the measured changes, within our bar of 50%. In crystalline ZnO, the (0/−1) level's depth under the conduction edge was compared with a measured optical threshold. HSE06's was 45% too shallow (0.95 eV), which misses our bar of 0.3 eV, r²SCAN's 72%, DD-PBE0's 30% and HISS's 27%, though a threshold can overstate a level's depth. There HSE06 puts most of the neutral form's hole on N, as is observed. The level's change between oxides is unchecked. HSE06's gap of amorphous InGaZnO₄ is 21% under measured ones, and DD-PBE0's and HISS's are 8 to 9% over."], "members": [{"member": "In:Ga:Zn = 3:1:1, cooled at 10 K/ps", "note": "Over 15 of 16 sites, with a standard error of about 0.07.", "r²SCAN": 0.82, "HSE06": 1.73, "DD-PBE0": 2.18, "HISS": 2.23, "HSE06, relaxed": 1.77}, {"member": "In:Ga:Zn = 3:2:1, cooled at 10 K/ps", "note": "Over 13 of 16 sites, with a standard error of about 0.07.", "r²SCAN": 0.64, "HSE06": 1.55, "DD-PBE0": 2.04, "HISS": 2.05, "HSE06, relaxed": 1.59}], "agreement": {"margin": 0.1, "all methods": {"on_each_member's_sign": {"agree": 2, "disagree": 0}, "on_each_pair's_order": {"agree": 1, "disagree": 0}}, "HSE06 against r²SCAN": {"on_each_member's_sign": {"agree": 2, "disagree": 0}, "on_each_pair's_order": {"agree": 1, "disagree": 0}, "mean_difference": 0.91, "mean_absolute_difference_as_percent_of_the_mean_size": 124.7, "mean_absolute_difference_in_changes_between_members_as_percent_of_their_mean_size": 0.0}, "DD-PBE0 against r²SCAN": {"on_each_member's_sign": {"agree": 2, "disagree": 0}, "on_each_pair's_order": {"agree": 1, "disagree": 0}, "mean_difference": 1.38, "mean_absolute_difference_as_percent_of_the_mean_size": 189.0, "mean_absolute_difference_in_changes_between_members_as_percent_of_their_mean_size": 22.2}, "HISS against r²SCAN": {"on_each_member's_sign": {"agree": 2, "disagree": 0}, "on_each_pair's_order": {"agree": 1, "disagree": 0}, "mean_difference": 1.41, "mean_absolute_difference_as_percent_of_the_mean_size": 193.2, "mean_absolute_difference_in_changes_between_members_as_percent_of_their_mean_size": 0.0}, "HSE06, relaxed against r²SCAN": {"on_each_member's_sign": {"agree": 2, "disagree": 0}, "on_each_pair's_order": {"agree": 1, "disagree": 0}, "mean_difference": 0.95, "mean_absolute_difference_as_percent_of_the_mean_size": 130.1, "mean_absolute_difference_in_changes_between_members_as_percent_of_their_mean_size": 0.0}}}, {"quantity": "the mean over sites of the level (+1/0) over the valence edge, in eV", "methods_and_checks": ["Plane-wave PAW DFT in our DFT code, in periodic amorphous cells of about 72 metal atoms that a learned potential quenched and r²SCAN relaxed. r²SCAN found the structures, and the hybrids are single points there. DD-PBE0 has 1/ε∞ of exact exchange, and HISS is a double range-separated hybrid. Each site is an O that was chosen at random, apart from its cell's others. \"HSE06, relaxed\" is no single point, but has each structure converged again in HSE06. At each charge DFT relaxed starting structures about the site. Where a first round of those gave a form of the wanted sort, with an even number of electrons, a learned potential proposed more. The lowest form of that sort was taken, which needn't be the lowest in the cell. Where hops were searched, it then settled, step by step, into any lower minimum that it reaches with its charge kept, either over less than 0.2 eV or, if that minimum is no hop away, by a way no higher than its lowest hop. The film wasn't annealed about it. At −1 it's the ion N³⁻ at the chosen O's site, or within 2.5 Å of it. At 0 that N has one hole, and at +1 it's bonded to a neighbouring O, wherever the two then lie. A lone N with two holes, or one that is bonded to several O, wasn't searched. A single hole counts as trapped if two atoms have at least 0.45 of its spin in r²SCAN, by Hirshfeld's moments. r²SCAN tends to spread a hole, and to distort the film too little about it. It may find none where a hybrid would, and the hybrids' single points may bind one too weakly. That, or a missed form, would make the correlation energy U too low. A formation energy has the Fermi level at the same method's conduction edge, counts N from ½N₂ and O from ½O₂ at rest, and has Kumagai and Oba's correction for a charge's images. A level (q/q′) is the Fermi level at which those charges' lowest forms tie. Unless they say otherwise, levels are counted from the same method's conduction edge in the perfect cell, with its atoms at rest, so a positive one is in the band. The valence edge is that cell's highest filled level, and a level under it means that the holes would rather be in the band. Two charges' forms may lie at different places, and what is calculated from both then includes the energy of that move. A site that has no such form, as one that traps nothing, has no value. Two sites that lead to one form count once. The methods share their sites, so they can agree on a difference that is only the sites' scatter. At 30 sites of ten such defects in three compositions, r²SCAN's search was repeated with up to twice the starts and other random shakes. Of their 55 forms, 51 kept their energy within 0.05 eV. The other four differed by 0.3 to 0.5 eV (20 to 35% of r²SCAN's mean gap), two each way, so a search can miss a lower form. In cells four times as large, relaxed again in r²SCAN at the lower cutoff and with no new search, 55 formation energies moved by 0.13 eV, and 39 levels by 0.12 (root mean squares; both about 9% of that gap). Those of charged added O, of two holes and of two trapped electrons moved by up to 0.5. At the same structures, 16 r²SCAN levels differed in VASP by 0.04 eV, and 47 formation energies by 0.08 (root mean squares; 3 and 6% of that gap). From each method's conduction edge, 27 two-electron levels of added O, and of N, F or Cl in an O's place, lay on average 0.60 eV higher in r²SCAN than in the RPA with G₀W₀'s edge, and 0.42 higher in HSE06 (20 and 14% of G₀W₀'s gap). DD-PBE0's and HISS's differed from the RPA's by 2 and 4% of it (root mean squares). No energy or level of this defect in an amorphous film was compared with a measurement, so those and their trends with composition are unchecked. In crystals, the enthalpies of making Zn₃N₂, GaN and InN from their metals' oxides and N₂, with O₂ given off, were compared with measured ones, at 298 K and with r²SCAN's harmonic modes. HSE06's were 8% too low (0.39 eV for each N; a root mean square), which misses our bar of 0.2 eV, DD-PBE0's 8%, r²SCAN's 6% and HISS's 3%. HSE06's changes between metals were off by 22% of the measured changes, within our bar of 50%. In crystalline ZnO, the (0/−1) level's depth under the conduction edge was compared with a measured optical threshold. HSE06's was 45% too shallow (0.95 eV), which misses our bar of 0.3 eV, r²SCAN's 72%, DD-PBE0's 30% and HISS's 27%, though a threshold can overstate a level's depth. There HSE06 puts most of the neutral form's hole on N, as is observed. The level's change between oxides is unchecked. HSE06's gap of amorphous InGaZnO₄ is 21% under measured ones, and DD-PBE0's and HISS's are 8 to 9% over."], "members": [{"member": "In:Ga:Zn = 3:1:1, cooled at 10 K/ps", "note": "Over 14 of 16 sites, with a standard error of about 0.07.", "r²SCAN": 0.76, "HSE06": 1.82, "DD-PBE0": 2.25, "HISS": 2.19, "HSE06, relaxed": 1.87}, {"member": "In:Ga:Zn = 3:2:1, cooled at 10 K/ps", "note": "Over 15 of 16 sites, with a standard error of about 0.09.", "r²SCAN": 0.55, "HSE06": 1.6, "DD-PBE0": 2.07, "HISS": 1.97, "HSE06, relaxed": 1.64}], "agreement": {"margin": 0.13, "all methods": {"on_each_member's_sign": {"agree": 2, "disagree": 0}, "on_each_pair's_order": {"agree": 1, "disagree": 0}}, "HSE06 against r²SCAN": {"on_each_member's_sign": {"agree": 2, "disagree": 0}, "on_each_pair's_order": {"agree": 1, "disagree": 0}, "mean_difference": 1.06, "mean_absolute_difference_as_percent_of_the_mean_size": 161.1, "mean_absolute_difference_in_changes_between_members_as_percent_of_their_mean_size": 4.8}, "DD-PBE0 against r²SCAN": {"on_each_member's_sign": {"agree": 2, "disagree": 0}, "on_each_pair's_order": {"agree": 1, "disagree": 0}, "mean_difference": 1.5, "mean_absolute_difference_as_percent_of_the_mean_size": 229.8, "mean_absolute_difference_in_changes_between_members_as_percent_of_their_mean_size": 14.3}, "HISS against r²SCAN": {"on_each_member's_sign": {"agree": 2, "disagree": 0}, "on_each_pair's_order": {"agree": 1, "disagree": 0}, "mean_difference": 1.42, "mean_absolute_difference_as_percent_of_the_mean_size": 217.6, "mean_absolute_difference_in_changes_between_members_as_percent_of_their_mean_size": 4.8}, "HSE06, relaxed against r²SCAN": {"on_each_member's_sign": {"agree": 2, "disagree": 0}, "on_each_pair's_order": {"agree": 1, "disagree": 0}, "mean_difference": 1.1, "mean_absolute_difference_as_percent_of_the_mean_size": 167.9, "mean_absolute_difference_in_changes_between_members_as_percent_of_their_mean_size": 9.5}}}, {"quantity": "the mean over sites of the level (0/−1) over the valence edge, in eV", "methods_and_checks": ["Plane-wave PAW DFT in our DFT code, in periodic amorphous cells of about 72 metal atoms that a learned potential quenched and r²SCAN relaxed. r²SCAN found the structures, and the hybrids are single points there. DD-PBE0 has 1/ε∞ of exact exchange, and HISS is a double range-separated hybrid. Each site is an O that was chosen at random, apart from its cell's others. \"HSE06, relaxed\" is no single point, but has each structure converged again in HSE06. At each charge DFT relaxed starting structures about the site. Where a first round of those gave a form of the wanted sort, with an even number of electrons, a learned potential proposed more. The lowest form of that sort was taken, which needn't be the lowest in the cell. Where hops were searched, it then settled, step by step, into any lower minimum that it reaches with its charge kept, either over less than 0.2 eV or, if that minimum is no hop away, by a way no higher than its lowest hop. The film wasn't annealed about it. At −1 it's the ion N³⁻ at the chosen O's site, or within 2.5 Å of it. At 0 that N has one hole, and at +1 it's bonded to a neighbouring O, wherever the two then lie. A lone N with two holes, or one that is bonded to several O, wasn't searched. A single hole counts as trapped if two atoms have at least 0.45 of its spin in r²SCAN, by Hirshfeld's moments. r²SCAN tends to spread a hole, and to distort the film too little about it. It may find none where a hybrid would, and the hybrids' single points may bind one too weakly. That, or a missed form, would make the correlation energy U too low. A formation energy has the Fermi level at the same method's conduction edge, counts N from ½N₂ and O from ½O₂ at rest, and has Kumagai and Oba's correction for a charge's images. A level (q/q′) is the Fermi level at which those charges' lowest forms tie. Unless they say otherwise, levels are counted from the same method's conduction edge in the perfect cell, with its atoms at rest, so a positive one is in the band. The valence edge is that cell's highest filled level, and a level under it means that the holes would rather be in the band. Two charges' forms may lie at different places, and what is calculated from both then includes the energy of that move. A site that has no such form, as one that traps nothing, has no value. Two sites that lead to one form count once. The methods share their sites, so they can agree on a difference that is only the sites' scatter. At 30 sites of ten such defects in three compositions, r²SCAN's search was repeated with up to twice the starts and other random shakes. Of their 55 forms, 51 kept their energy within 0.05 eV. The other four differed by 0.3 to 0.5 eV (20 to 35% of r²SCAN's mean gap), two each way, so a search can miss a lower form. In cells four times as large, relaxed again in r²SCAN at the lower cutoff and with no new search, 55 formation energies moved by 0.13 eV, and 39 levels by 0.12 (root mean squares; both about 9% of that gap). Those of charged added O, of two holes and of two trapped electrons moved by up to 0.5. At the same structures, 16 r²SCAN levels differed in VASP by 0.04 eV, and 47 formation energies by 0.08 (root mean squares; 3 and 6% of that gap). From each method's conduction edge, 27 two-electron levels of added O, and of N, F or Cl in an O's place, lay on average 0.60 eV higher in r²SCAN than in the RPA with G₀W₀'s edge, and 0.42 higher in HSE06 (20 and 14% of G₀W₀'s gap). DD-PBE0's and HISS's differed from the RPA's by 2 and 4% of it (root mean squares). No energy or level of this defect in an amorphous film was compared with a measurement, so those and their trends with composition are unchecked. In crystals, the enthalpies of making Zn₃N₂, GaN and InN from their metals' oxides and N₂, with O₂ given off, were compared with measured ones, at 298 K and with r²SCAN's harmonic modes. HSE06's were 8% too low (0.39 eV for each N; a root mean square), which misses our bar of 0.2 eV, DD-PBE0's 8%, r²SCAN's 6% and HISS's 3%. HSE06's changes between metals were off by 22% of the measured changes, within our bar of 50%. In crystalline ZnO, the (0/−1) level's depth under the conduction edge was compared with a measured optical threshold. HSE06's was 45% too shallow (0.95 eV), which misses our bar of 0.3 eV, r²SCAN's 72%, DD-PBE0's 30% and HISS's 27%, though a threshold can overstate a level's depth. There HSE06 puts most of the neutral form's hole on N, as is observed. The level's change between oxides is unchecked. HSE06's gap of amorphous InGaZnO₄ is 21% under measured ones, and DD-PBE0's and HISS's are 8 to 9% over."], "members": [{"member": "In:Ga:Zn = 3:1:1, cooled at 10 K/ps", "note": "Over 15 of 16 sites, with a standard error of about 0.10.", "r²SCAN": 0.98, "HSE06": 1.75, "DD-PBE0": 2.21, "HISS": 2.39, "HSE06, relaxed": 1.79}, {"member": "In:Ga:Zn = 3:2:1, cooled at 10 K/ps", "note": "Over 14 of 16 sites, with a standard error of about 0.09.", "r²SCAN": 0.77, "HSE06": 1.55, "DD-PBE0": 2.05, "HISS": 2.18, "HSE06, relaxed": 1.59}], "agreement": {"margin": 0.14, "all methods": {"on_each_member's_sign": {"agree": 2, "disagree": 0}, "on_each_pair's_order": {"agree": 1, "disagree": 0}}, "HSE06 against r²SCAN": {"on_each_member's_sign": {"agree": 2, "disagree": 0}, "on_each_pair's_order": {"agree": 1, "disagree": 0}, "mean_difference": 0.775, "mean_absolute_difference_as_percent_of_the_mean_size": 88.6, "mean_absolute_difference_in_changes_between_members_as_percent_of_their_mean_size": 4.8}, "DD-PBE0 against r²SCAN": {"on_each_member's_sign": {"agree": 2, "disagree": 0}, "on_each_pair's_order": {"agree": 1, "disagree": 0}, "mean_difference": 1.25, "mean_absolute_difference_as_percent_of_the_mean_size": 143.4, "mean_absolute_difference_in_changes_between_members_as_percent_of_their_mean_size": 23.8}, "HISS against r²SCAN": {"on_each_member's_sign": {"agree": 2, "disagree": 0}, "on_each_pair's_order": {"agree": 1, "disagree": 0}, "mean_difference": 1.41, "mean_absolute_difference_as_percent_of_the_mean_size": 161.1, "mean_absolute_difference_in_changes_between_members_as_percent_of_their_mean_size": 0.0}, "HSE06, relaxed against r²SCAN": {"on_each_member's_sign": {"agree": 2, "disagree": 0}, "on_each_pair's_order": {"agree": 1, "disagree": 0}, "mean_difference": 0.815, "mean_absolute_difference_as_percent_of_the_mean_size": 93.1, "mean_absolute_difference_in_changes_between_members_as_percent_of_their_mean_size": 4.8}}}, {"quantity": "the mean over sites of the correlation energy U, which is the second electron's level less the first's, in eV", "methods_and_checks": ["Plane-wave PAW DFT in our DFT code, in periodic amorphous cells of about 72 metal atoms that a learned potential quenched and r²SCAN relaxed. r²SCAN found the structures, and the hybrids are single points there. DD-PBE0 has 1/ε∞ of exact exchange, and HISS is a double range-separated hybrid. Each site is an O that was chosen at random, apart from its cell's others. \"HSE06, relaxed\" is no single point, but has each structure converged again in HSE06. At each charge DFT relaxed starting structures about the site. Where a first round of those gave a form of the wanted sort, with an even number of electrons, a learned potential proposed more. The lowest form of that sort was taken, which needn't be the lowest in the cell. Where hops were searched, it then settled, step by step, into any lower minimum that it reaches with its charge kept, either over less than 0.2 eV or, if that minimum is no hop away, by a way no higher than its lowest hop. The film wasn't annealed about it. At −1 it's the ion N³⁻ at the chosen O's site, or within 2.5 Å of it. At 0 that N has one hole, and at +1 it's bonded to a neighbouring O, wherever the two then lie. A lone N with two holes, or one that is bonded to several O, wasn't searched. A single hole counts as trapped if two atoms have at least 0.45 of its spin in r²SCAN, by Hirshfeld's moments. r²SCAN tends to spread a hole, and to distort the film too little about it. It may find none where a hybrid would, and the hybrids' single points may bind one too weakly. That, or a missed form, would make the correlation energy U too low. A formation energy has the Fermi level at the same method's conduction edge, counts N from ½N₂ and O from ½O₂ at rest, and has Kumagai and Oba's correction for a charge's images. A level (q/q′) is the Fermi level at which those charges' lowest forms tie. Unless they say otherwise, levels are counted from the same method's conduction edge in the perfect cell, with its atoms at rest, so a positive one is in the band. The valence edge is that cell's highest filled level, and a level under it means that the holes would rather be in the band. Two charges' forms may lie at different places, and what is calculated from both then includes the energy of that move. A site that has no such form, as one that traps nothing, has no value. Two sites that lead to one form count once. The methods share their sites, so they can agree on a difference that is only the sites' scatter. At 30 sites of ten such defects in three compositions, r²SCAN's search was repeated with up to twice the starts and other random shakes. Of their 55 forms, 51 kept their energy within 0.05 eV. The other four differed by 0.3 to 0.5 eV (20 to 35% of r²SCAN's mean gap), two each way, so a search can miss a lower form. In cells four times as large, relaxed again in r²SCAN at the lower cutoff and with no new search, 55 formation energies moved by 0.13 eV, and 39 levels by 0.12 (root mean squares; both about 9% of that gap). Those of charged added O, of two holes and of two trapped electrons moved by up to 0.5. At the same structures, 16 r²SCAN levels differed in VASP by 0.04 eV, and 47 formation energies by 0.08 (root mean squares; 3 and 6% of that gap). From each method's conduction edge, 27 two-electron levels of added O, and of N, F or Cl in an O's place, lay on average 0.60 eV higher in r²SCAN than in the RPA with G₀W₀'s edge, and 0.42 higher in HSE06 (20 and 14% of G₀W₀'s gap). DD-PBE0's and HISS's differed from the RPA's by 2 and 4% of it (root mean squares). No energy or level of this defect in an amorphous film was compared with a measurement, so those and their trends with composition are unchecked. In crystals, the enthalpies of making Zn₃N₂, GaN and InN from their metals' oxides and N₂, with O₂ given off, were compared with measured ones, at 298 K and with r²SCAN's harmonic modes. HSE06's were 8% too low (0.39 eV for each N; a root mean square), which misses our bar of 0.2 eV, DD-PBE0's 8%, r²SCAN's 6% and HISS's 3%. HSE06's changes between metals were off by 22% of the measured changes, within our bar of 50%. In crystalline ZnO, the (0/−1) level's depth under the conduction edge was compared with a measured optical threshold. HSE06's was 45% too shallow (0.95 eV), which misses our bar of 0.3 eV, r²SCAN's 72%, DD-PBE0's 30% and HISS's 27%, though a threshold can overstate a level's depth. There HSE06 puts most of the neutral form's hole on N, as is observed. The level's change between oxides is unchecked. HSE06's gap of amorphous InGaZnO₄ is 21% under measured ones, and DD-PBE0's and HISS's are 8 to 9% over."], "members": [{"member": "In:Ga:Zn = 3:1:1, cooled at 10 K/ps", "note": "Over 14 of 16 sites, with a standard error of about 0.11.", "r²SCAN": 0.19, "HSE06": -0.09, "DD-PBE0": -0.07, "HISS": 0.17, "HSE06, relaxed": -0.11}, {"member": "In:Ga:Zn = 3:2:1, cooled at 10 K/ps", "note": "Over 13 of 16 sites, with a standard error of about 0.09.", "r²SCAN": 0.3, "HSE06": 0.03, "DD-PBE0": 0.06, "HISS": 0.3, "HSE06, relaxed": 0.02}], "agreement": {"margin": 0.16, "all methods": {"on_each_member's_sign": {"agree": 0, "disagree": 0, "too_close_to_tell": 2}, "on_each_pair's_order": {"agree": 0, "disagree": 0, "too_close_to_tell": 1}}, "HSE06 against r²SCAN": {"on_each_member's_sign": {"agree": 0, "disagree": 0, "too_close_to_tell": 2}, "on_each_pair's_order": {"agree": 0, "disagree": 0, "too_close_to_tell": 1}, "mean_difference": -0.275, "mean_absolute_difference_as_percent_of_the_mean_size": 112.2, "mean_absolute_difference_in_changes_between_members_as_percent_of_their_mean_size": null}, "DD-PBE0 against r²SCAN": {"on_each_member's_sign": {"agree": 0, "disagree": 0, "too_close_to_tell": 2}, "on_each_pair's_order": {"agree": 0, "disagree": 0, "too_close_to_tell": 1}, "mean_difference": -0.25, "mean_absolute_difference_as_percent_of_the_mean_size": 102.0, "mean_absolute_difference_in_changes_between_members_as_percent_of_their_mean_size": null}, "HISS against r²SCAN": {"on_each_member's_sign": {"agree": 2, "disagree": 0}, "on_each_pair's_order": {"agree": 0, "disagree": 0, "too_close_to_tell": 1}, "mean_difference": -0.01, "mean_absolute_difference_as_percent_of_the_mean_size": 4.1, "mean_absolute_difference_in_changes_between_members_as_percent_of_their_mean_size": null}, "HSE06, relaxed against r²SCAN": {"on_each_member's_sign": {"agree": 0, "disagree": 0, "too_close_to_tell": 2}, "on_each_pair's_order": {"agree": 0, "disagree": 0, "too_close_to_tell": 1}, "mean_difference": -0.29, "mean_absolute_difference_as_percent_of_the_mean_size": 118.4, "mean_absolute_difference_in_changes_between_members_as_percent_of_their_mean_size": null}}}, {"quantity": "the mean over sites of the formation energy at charge +1, in eV", "methods_and_checks": ["Plane-wave PAW DFT in our DFT code, in periodic amorphous cells of about 72 metal atoms that a learned potential quenched and r²SCAN relaxed. r²SCAN found the structures, and the hybrids are single points there. DD-PBE0 has 1/ε∞ of exact exchange, and HISS is a double range-separated hybrid. Each site is an O that was chosen at random, apart from its cell's others. \"HSE06, relaxed\" is no single point, but has each structure converged again in HSE06. At each charge DFT relaxed starting structures about the site. Where a first round of those gave a form of the wanted sort, with an even number of electrons, a learned potential proposed more. The lowest form of that sort was taken, which needn't be the lowest in the cell. Where hops were searched, it then settled, step by step, into any lower minimum that it reaches with its charge kept, either over less than 0.2 eV or, if that minimum is no hop away, by a way no higher than its lowest hop. The film wasn't annealed about it. At −1 it's the ion N³⁻ at the chosen O's site, or within 2.5 Å of it. At 0 that N has one hole, and at +1 it's bonded to a neighbouring O, wherever the two then lie. A lone N with two holes, or one that is bonded to several O, wasn't searched. A single hole counts as trapped if two atoms have at least 0.45 of its spin in r²SCAN, by Hirshfeld's moments. r²SCAN tends to spread a hole, and to distort the film too little about it. It may find none where a hybrid would, and the hybrids' single points may bind one too weakly. That, or a missed form, would make the correlation energy U too low. A formation energy has the Fermi level at the same method's conduction edge, counts N from ½N₂ and O from ½O₂ at rest, and has Kumagai and Oba's correction for a charge's images. A level (q/q′) is the Fermi level at which those charges' lowest forms tie. Unless they say otherwise, levels are counted from the same method's conduction edge in the perfect cell, with its atoms at rest, so a positive one is in the band. The valence edge is that cell's highest filled level, and a level under it means that the holes would rather be in the band. Two charges' forms may lie at different places, and what is calculated from both then includes the energy of that move. A site that has no such form, as one that traps nothing, has no value. Two sites that lead to one form count once. The methods share their sites, so they can agree on a difference that is only the sites' scatter. At 30 sites of ten such defects in three compositions, r²SCAN's search was repeated with up to twice the starts and other random shakes. Of their 55 forms, 51 kept their energy within 0.05 eV. The other four differed by 0.3 to 0.5 eV (20 to 35% of r²SCAN's mean gap), two each way, so a search can miss a lower form. In cells four times as large, relaxed again in r²SCAN at the lower cutoff and with no new search, 55 formation energies moved by 0.13 eV, and 39 levels by 0.12 (root mean squares; both about 9% of that gap). Those of charged added O, of two holes and of two trapped electrons moved by up to 0.5. At the same structures, 16 r²SCAN levels differed in VASP by 0.04 eV, and 47 formation energies by 0.08 (root mean squares; 3 and 6% of that gap). From each method's conduction edge, 27 two-electron levels of added O, and of N, F or Cl in an O's place, lay on average 0.60 eV higher in r²SCAN than in the RPA with G₀W₀'s edge, and 0.42 higher in HSE06 (20 and 14% of G₀W₀'s gap). DD-PBE0's and HISS's differed from the RPA's by 2 and 4% of it (root mean squares). No energy or level of this defect in an amorphous film was compared with a measurement, so those and their trends with composition are unchecked. In crystals, the enthalpies of making Zn₃N₂, GaN and InN from their metals' oxides and N₂, with O₂ given off, were compared with measured ones, at 298 K and with r²SCAN's harmonic modes. HSE06's were 8% too low (0.39 eV for each N; a root mean square), which misses our bar of 0.2 eV, DD-PBE0's 8%, r²SCAN's 6% and HISS's 3%. HSE06's changes between metals were off by 22% of the measured changes, within our bar of 50%. In crystalline ZnO, the (0/−1) level's depth under the conduction edge was compared with a measured optical threshold. HSE06's was 45% too shallow (0.95 eV), which misses our bar of 0.3 eV, r²SCAN's 72%, DD-PBE0's 30% and HISS's 27%, though a threshold can overstate a level's depth. There HSE06 puts most of the neutral form's hole on N, as is observed. The level's change between oxides is unchecked. HSE06's gap of amorphous InGaZnO₄ is 21% under measured ones, and DD-PBE0's and HISS's are 8 to 9% over."], "members": [{"member": "In:Ga:Zn = 3:1:1, cooled at 10 K/ps", "note": "Over 15 of 16 sites, with a standard error of about 0.13.", "r²SCAN": 5.08, "HSE06": 5.14, "DD-PBE0": 5.5, "HISS": 5.76, "HSE06, relaxed": 5.16}, {"member": "In:Ga:Zn = 3:2:1, cooled at 10 K/ps", "note": "Over 15 of 16 sites, with a standard error of about 0.12.", "r²SCAN": 5.4, "HSE06": 5.5, "DD-PBE0": 5.9, "HISS": 6.15, "HSE06, relaxed": 5.53}], "agreement": {"margin": 0.18, "all methods": {"on_each_member's_sign": {"agree": 2, "disagree": 0}, "on_each_pair's_order": {"agree": 1, "disagree": 0}}, "HSE06 against r²SCAN": {"on_each_member's_sign": {"agree": 2, "disagree": 0}, "on_each_pair's_order": {"agree": 1, "disagree": 0}, "mean_difference": 0.08, "mean_absolute_difference_as_percent_of_the_mean_size": 1.5, "mean_absolute_difference_in_changes_between_members_as_percent_of_their_mean_size": 12.5}, "DD-PBE0 against r²SCAN": {"on_each_member's_sign": {"agree": 2, "disagree": 0}, "on_each_pair's_order": {"agree": 1, "disagree": 0}, "mean_difference": 0.46, "mean_absolute_difference_as_percent_of_the_mean_size": 8.8, "mean_absolute_difference_in_changes_between_members_as_percent_of_their_mean_size": 25.0}, "HISS against r²SCAN": {"on_each_member's_sign": {"agree": 2, "disagree": 0}, "on_each_pair's_order": {"agree": 1, "disagree": 0}, "mean_difference": 0.715, "mean_absolute_difference_as_percent_of_the_mean_size": 13.6, "mean_absolute_difference_in_changes_between_members_as_percent_of_their_mean_size": 21.9}, "HSE06, relaxed against r²SCAN": {"on_each_member's_sign": {"agree": 2, "disagree": 0}, "on_each_pair's_order": {"agree": 1, "disagree": 0}, "mean_difference": 0.105, "mean_absolute_difference_as_percent_of_the_mean_size": 2.0, "mean_absolute_difference_in_changes_between_members_as_percent_of_their_mean_size": 15.6}}}, {"quantity": "the mean over sites of the formation energy at charge 0, in eV", "methods_and_checks": ["Plane-wave PAW DFT in our DFT code, in periodic amorphous cells of about 72 metal atoms that a learned potential quenched and r²SCAN relaxed. r²SCAN found the structures, and the hybrids are single points there. DD-PBE0 has 1/ε∞ of exact exchange, and HISS is a double range-separated hybrid. Each site is an O that was chosen at random, apart from its cell's others. \"HSE06, relaxed\" is no single point, but has each structure converged again in HSE06. At each charge DFT relaxed starting structures about the site. Where a first round of those gave a form of the wanted sort, with an even number of electrons, a learned potential proposed more. The lowest form of that sort was taken, which needn't be the lowest in the cell. Where hops were searched, it then settled, step by step, into any lower minimum that it reaches with its charge kept, either over less than 0.2 eV or, if that minimum is no hop away, by a way no higher than its lowest hop. The film wasn't annealed about it. At −1 it's the ion N³⁻ at the chosen O's site, or within 2.5 Å of it. At 0 that N has one hole, and at +1 it's bonded to a neighbouring O, wherever the two then lie. A lone N with two holes, or one that is bonded to several O, wasn't searched. A single hole counts as trapped if two atoms have at least 0.45 of its spin in r²SCAN, by Hirshfeld's moments. r²SCAN tends to spread a hole, and to distort the film too little about it. It may find none where a hybrid would, and the hybrids' single points may bind one too weakly. That, or a missed form, would make the correlation energy U too low. A formation energy has the Fermi level at the same method's conduction edge, counts N from ½N₂ and O from ½O₂ at rest, and has Kumagai and Oba's correction for a charge's images. A level (q/q′) is the Fermi level at which those charges' lowest forms tie. Unless they say otherwise, levels are counted from the same method's conduction edge in the perfect cell, with its atoms at rest, so a positive one is in the band. The valence edge is that cell's highest filled level, and a level under it means that the holes would rather be in the band. Two charges' forms may lie at different places, and what is calculated from both then includes the energy of that move. A site that has no such form, as one that traps nothing, has no value. Two sites that lead to one form count once. The methods share their sites, so they can agree on a difference that is only the sites' scatter. At 30 sites of ten such defects in three compositions, r²SCAN's search was repeated with up to twice the starts and other random shakes. Of their 55 forms, 51 kept their energy within 0.05 eV. The other four differed by 0.3 to 0.5 eV (20 to 35% of r²SCAN's mean gap), two each way, so a search can miss a lower form. In cells four times as large, relaxed again in r²SCAN at the lower cutoff and with no new search, 55 formation energies moved by 0.13 eV, and 39 levels by 0.12 (root mean squares; both about 9% of that gap). Those of charged added O, of two holes and of two trapped electrons moved by up to 0.5. At the same structures, 16 r²SCAN levels differed in VASP by 0.04 eV, and 47 formation energies by 0.08 (root mean squares; 3 and 6% of that gap). From each method's conduction edge, 27 two-electron levels of added O, and of N, F or Cl in an O's place, lay on average 0.60 eV higher in r²SCAN than in the RPA with G₀W₀'s edge, and 0.42 higher in HSE06 (20 and 14% of G₀W₀'s gap). DD-PBE0's and HISS's differed from the RPA's by 2 and 4% of it (root mean squares). No energy or level of this defect in an amorphous film was compared with a measurement, so those and their trends with composition are unchecked. In crystals, the enthalpies of making Zn₃N₂, GaN and InN from their metals' oxides and N₂, with O₂ given off, were compared with measured ones, at 298 K and with r²SCAN's harmonic modes. HSE06's were 8% too low (0.39 eV for each N; a root mean square), which misses our bar of 0.2 eV, DD-PBE0's 8%, r²SCAN's 6% and HISS's 3%. HSE06's changes between metals were off by 22% of the measured changes, within our bar of 50%. In crystalline ZnO, the (0/−1) level's depth under the conduction edge was compared with a measured optical threshold. HSE06's was 45% too shallow (0.95 eV), which misses our bar of 0.3 eV, r²SCAN's 72%, DD-PBE0's 30% and HISS's 27%, though a threshold can overstate a level's depth. There HSE06 puts most of the neutral form's hole on N, as is observed. The level's change between oxides is unchecked. HSE06's gap of amorphous InGaZnO₄ is 21% under measured ones, and DD-PBE0's and HISS's are 8 to 9% over."], "members": [{"member": "In:Ga:Zn = 3:1:1, cooled at 10 K/ps", "note": "Over 15 of 16 sites, with a standard error of about 0.07.", "r²SCAN": 4.59, "HSE06": 4.65, "DD-PBE0": 4.66, "HISS": 4.73, "HSE06, relaxed": 4.64}, {"member": "In:Ga:Zn = 3:2:1, cooled at 10 K/ps", "note": "Over 16 of 16 sites, with a standard error of about 0.06.", "r²SCAN": 4.6, "HSE06": 4.67, "DD-PBE0": 4.68, "HISS": 4.75, "HSE06, relaxed": 4.67}], "agreement": {"margin": 0.1, "all methods": {"on_each_member's_sign": {"agree": 2, "disagree": 0}, "on_each_pair's_order": {"agree": 0, "disagree": 0, "too_close_to_tell": 1}}, "HSE06 against r²SCAN": {"on_each_member's_sign": {"agree": 2, "disagree": 0}, "on_each_pair's_order": {"agree": 0, "disagree": 0, "too_close_to_tell": 1}, "mean_difference": 0.065, "mean_absolute_difference_as_percent_of_the_mean_size": 1.4, "mean_absolute_difference_in_changes_between_members_as_percent_of_their_mean_size": null}, "DD-PBE0 against r²SCAN": {"on_each_member's_sign": {"agree": 2, "disagree": 0}, "on_each_pair's_order": {"agree": 0, "disagree": 0, "too_close_to_tell": 1}, "mean_difference": 0.075, "mean_absolute_difference_as_percent_of_the_mean_size": 1.6, "mean_absolute_difference_in_changes_between_members_as_percent_of_their_mean_size": null}, "HISS against r²SCAN": {"on_each_member's_sign": {"agree": 2, "disagree": 0}, "on_each_pair's_order": {"agree": 0, "disagree": 0, "too_close_to_tell": 1}, "mean_difference": 0.145, "mean_absolute_difference_as_percent_of_the_mean_size": 3.2, "mean_absolute_difference_in_changes_between_members_as_percent_of_their_mean_size": null}, "HSE06, relaxed against r²SCAN": {"on_each_member's_sign": {"agree": 2, "disagree": 0}, "on_each_pair's_order": {"agree": 0, "disagree": 0, "too_close_to_tell": 1}, "mean_difference": 0.06, "mean_absolute_difference_as_percent_of_the_mean_size": 1.3, "mean_absolute_difference_in_changes_between_members_as_percent_of_their_mean_size": null}}}, {"quantity": "the mean over sites of the formation energy at charge −1, in eV", "methods_and_checks": ["Plane-wave PAW DFT in our DFT code, in periodic amorphous cells of about 72 metal atoms that a learned potential quenched and r²SCAN relaxed. r²SCAN found the structures, and the hybrids are single points there. DD-PBE0 has 1/ε∞ of exact exchange, and HISS is a double range-separated hybrid. Each site is an O that was chosen at random, apart from its cell's others. \"HSE06, relaxed\" is no single point, but has each structure converged again in HSE06. At each charge DFT relaxed starting structures about the site. Where a first round of those gave a form of the wanted sort, with an even number of electrons, a learned potential proposed more. The lowest form of that sort was taken, which needn't be the lowest in the cell. Where hops were searched, it then settled, step by step, into any lower minimum that it reaches with its charge kept, either over less than 0.2 eV or, if that minimum is no hop away, by a way no higher than its lowest hop. The film wasn't annealed about it. At −1 it's the ion N³⁻ at the chosen O's site, or within 2.5 Å of it. At 0 that N has one hole, and at +1 it's bonded to a neighbouring O, wherever the two then lie. A lone N with two holes, or one that is bonded to several O, wasn't searched. A single hole counts as trapped if two atoms have at least 0.45 of its spin in r²SCAN, by Hirshfeld's moments. r²SCAN tends to spread a hole, and to distort the film too little about it. It may find none where a hybrid would, and the hybrids' single points may bind one too weakly. That, or a missed form, would make the correlation energy U too low. A formation energy has the Fermi level at the same method's conduction edge, counts N from ½N₂ and O from ½O₂ at rest, and has Kumagai and Oba's correction for a charge's images. A level (q/q′) is the Fermi level at which those charges' lowest forms tie. Unless they say otherwise, levels are counted from the same method's conduction edge in the perfect cell, with its atoms at rest, so a positive one is in the band. The valence edge is that cell's highest filled level, and a level under it means that the holes would rather be in the band. Two charges' forms may lie at different places, and what is calculated from both then includes the energy of that move. A site that has no such form, as one that traps nothing, has no value. Two sites that lead to one form count once. The methods share their sites, so they can agree on a difference that is only the sites' scatter. At 30 sites of ten such defects in three compositions, r²SCAN's search was repeated with up to twice the starts and other random shakes. Of their 55 forms, 51 kept their energy within 0.05 eV. The other four differed by 0.3 to 0.5 eV (20 to 35% of r²SCAN's mean gap), two each way, so a search can miss a lower form. In cells four times as large, relaxed again in r²SCAN at the lower cutoff and with no new search, 55 formation energies moved by 0.13 eV, and 39 levels by 0.12 (root mean squares; both about 9% of that gap). Those of charged added O, of two holes and of two trapped electrons moved by up to 0.5. At the same structures, 16 r²SCAN levels differed in VASP by 0.04 eV, and 47 formation energies by 0.08 (root mean squares; 3 and 6% of that gap). From each method's conduction edge, 27 two-electron levels of added O, and of N, F or Cl in an O's place, lay on average 0.60 eV higher in r²SCAN than in the RPA with G₀W₀'s edge, and 0.42 higher in HSE06 (20 and 14% of G₀W₀'s gap). DD-PBE0's and HISS's differed from the RPA's by 2 and 4% of it (root mean squares). No energy or level of this defect in an amorphous film was compared with a measurement, so those and their trends with composition are unchecked. In crystals, the enthalpies of making Zn₃N₂, GaN and InN from their metals' oxides and N₂, with O₂ given off, were compared with measured ones, at 298 K and with r²SCAN's harmonic modes. HSE06's were 8% too low (0.39 eV for each N; a root mean square), which misses our bar of 0.2 eV, DD-PBE0's 8%, r²SCAN's 6% and HISS's 3%. HSE06's changes between metals were off by 22% of the measured changes, within our bar of 50%. In crystalline ZnO, the (0/−1) level's depth under the conduction edge was compared with a measured optical threshold. HSE06's was 45% too shallow (0.95 eV), which misses our bar of 0.3 eV, r²SCAN's 72%, DD-PBE0's 30% and HISS's 27%, though a threshold can overstate a level's depth. There HSE06 puts most of the neutral form's hole on N, as is observed. The level's change between oxides is unchecked. HSE06's gap of amorphous InGaZnO₄ is 21% under measured ones, and DD-PBE0's and HISS's are 8 to 9% over."], "members": [{"member": "In:Ga:Zn = 3:1:1, cooled at 10 K/ps", "note": "Over 16 of 16 sites, with a standard error of about 0.06.", "r²SCAN": 4.39, "HSE06": 4.16, "DD-PBE0": 3.84, "HISS": 3.97, "HSE06, relaxed": 4.11}, {"member": "In:Ga:Zn = 3:2:1, cooled at 10 K/ps", "note": "Over 14 of 16 sites, with a standard error of about 0.09.", "r²SCAN": 4.02, "HSE06": 3.78, "DD-PBE0": 3.43, "HISS": 3.55, "HSE06, relaxed": 3.74}], "agreement": {"margin": 0.12, "all methods": {"on_each_member's_sign": {"agree": 2, "disagree": 0}, "on_each_pair's_order": {"agree": 1, "disagree": 0}}, "HSE06 against r²SCAN": {"on_each_member's_sign": {"agree": 2, "disagree": 0}, "on_each_pair's_order": {"agree": 1, "disagree": 0}, "mean_difference": -0.235, "mean_absolute_difference_as_percent_of_the_mean_size": 5.6, "mean_absolute_difference_in_changes_between_members_as_percent_of_their_mean_size": 2.7}, "DD-PBE0 against r²SCAN": {"on_each_member's_sign": {"agree": 2, "disagree": 0}, "on_each_pair's_order": {"agree": 1, "disagree": 0}, "mean_difference": -0.57, "mean_absolute_difference_as_percent_of_the_mean_size": 13.6, "mean_absolute_difference_in_changes_between_members_as_percent_of_their_mean_size": 10.8}, "HISS against r²SCAN": {"on_each_member's_sign": {"agree": 2, "disagree": 0}, "on_each_pair's_order": {"agree": 1, "disagree": 0}, "mean_difference": -0.445, "mean_absolute_difference_as_percent_of_the_mean_size": 10.6, "mean_absolute_difference_in_changes_between_members_as_percent_of_their_mean_size": 13.5}, "HSE06, relaxed against r²SCAN": {"on_each_member's_sign": {"agree": 2, "disagree": 0}, "on_each_pair's_order": {"agree": 1, "disagree": 0}, "mean_difference": -0.28, "mean_absolute_difference_as_percent_of_the_mean_size": 6.7, "mean_absolute_difference_in_changes_between_members_as_percent_of_their_mean_size": 0.0}}}, {"quantity": "the mean over sites of the energy of filling the same site's vacancy from ½N₂, from charge 0 to −1, with electrons at the conduction edge, in eV", "methods_and_checks": ["Plane-wave PAW DFT in our DFT code, in periodic amorphous cells of about 72 metal atoms that a learned potential quenched and r²SCAN relaxed. r²SCAN found the structures, and the hybrids are single points there. DD-PBE0 has 1/ε∞ of exact exchange, and HISS is a double range-separated hybrid. Each site is an O that was chosen at random, apart from its cell's others. \"HSE06, relaxed\" is no single point, but has each structure converged again in HSE06. At each charge DFT relaxed starting structures about the site. Where a first round of those gave a form of the wanted sort, with an even number of electrons, a learned potential proposed more. The lowest form of that sort was taken, which needn't be the lowest in the cell. Where hops were searched, it then settled, step by step, into any lower minimum that it reaches with its charge kept, either over less than 0.2 eV or, if that minimum is no hop away, by a way no higher than its lowest hop. The film wasn't annealed about it. At −1 it's the ion N³⁻ at the chosen O's site, or within 2.5 Å of it. At 0 that N has one hole, and at +1 it's bonded to a neighbouring O, wherever the two then lie. A lone N with two holes, or one that is bonded to several O, wasn't searched. A single hole counts as trapped if two atoms have at least 0.45 of its spin in r²SCAN, by Hirshfeld's moments. r²SCAN tends to spread a hole, and to distort the film too little about it. It may find none where a hybrid would, and the hybrids' single points may bind one too weakly. That, or a missed form, would make the correlation energy U too low. A formation energy has the Fermi level at the same method's conduction edge, counts N from ½N₂ and O from ½O₂ at rest, and has Kumagai and Oba's correction for a charge's images. A level (q/q′) is the Fermi level at which those charges' lowest forms tie. Unless they say otherwise, levels are counted from the same method's conduction edge in the perfect cell, with its atoms at rest, so a positive one is in the band. The valence edge is that cell's highest filled level, and a level under it means that the holes would rather be in the band. Two charges' forms may lie at different places, and what is calculated from both then includes the energy of that move. A site that has no such form, as one that traps nothing, has no value. Two sites that lead to one form count once. The methods share their sites, so they can agree on a difference that is only the sites' scatter. At 30 sites of ten such defects in three compositions, r²SCAN's search was repeated with up to twice the starts and other random shakes. Of their 55 forms, 51 kept their energy within 0.05 eV. The other four differed by 0.3 to 0.5 eV (20 to 35% of r²SCAN's mean gap), two each way, so a search can miss a lower form. In cells four times as large, relaxed again in r²SCAN at the lower cutoff and with no new search, 55 formation energies moved by 0.13 eV, and 39 levels by 0.12 (root mean squares; both about 9% of that gap). Those of charged added O, of two holes and of two trapped electrons moved by up to 0.5. At the same structures, 16 r²SCAN levels differed in VASP by 0.04 eV, and 47 formation energies by 0.08 (root mean squares; 3 and 6% of that gap). From each method's conduction edge, 27 two-electron levels of added O, and of N, F or Cl in an O's place, lay on average 0.60 eV higher in r²SCAN than in the RPA with G₀W₀'s edge, and 0.42 higher in HSE06 (20 and 14% of G₀W₀'s gap). DD-PBE0's and HISS's differed from the RPA's by 2 and 4% of it (root mean squares). No energy or level of this defect in an amorphous film was compared with a measurement, so those and their trends with composition are unchecked. In crystals, the enthalpies of making Zn₃N₂, GaN and InN from their metals' oxides and N₂, with O₂ given off, were compared with measured ones, at 298 K and with r²SCAN's harmonic modes. HSE06's were 8% too low (0.39 eV for each N; a root mean square), which misses our bar of 0.2 eV, DD-PBE0's 8%, r²SCAN's 6% and HISS's 3%. HSE06's changes between metals were off by 22% of the measured changes, within our bar of 50%. In crystalline ZnO, the (0/−1) level's depth under the conduction edge was compared with a measured optical threshold. HSE06's was 45% too shallow (0.95 eV), which misses our bar of 0.3 eV, r²SCAN's 72%, DD-PBE0's 30% and HISS's 27%, though a threshold can overstate a level's depth. There HSE06 puts most of the neutral form's hole on N, as is observed. The level's change between oxides is unchecked. HSE06's gap of amorphous InGaZnO₄ is 21% under measured ones, and DD-PBE0's and HISS's are 8 to 9% over."], "members": [{"member": "In:Ga:Zn = 3:1:1, cooled at 10 K/ps", "note": "Over 12 of 16 sites, with a standard error of about 0.18. Those that have it needn't be typical.", "r²SCAN": 0.82, "HSE06": 0.82, "DD-PBE0": 0.45, "HISS": 0.18, "HSE06, relaxed": 0.79}, {"member": "In:Ga:Zn = 3:2:1, cooled at 10 K/ps", "note": "Over 14 of 16 sites, with a standard error of about 0.13.", "r²SCAN": 0.25, "HSE06": 0.21, "DD-PBE0": -0.19, "HISS": -0.47, "HSE06, relaxed": 0.16}], "agreement": {"margin": 0.26, "all methods": {"on_each_member's_sign": {"agree": 0, "disagree": 0, "too_close_to_tell": 2}, "on_each_pair's_order": {"agree": 1, "disagree": 0}}, "HSE06 against r²SCAN": {"on_each_member's_sign": {"agree": 1, "disagree": 0, "too_close_to_tell": 1}, "on_each_pair's_order": {"agree": 1, "disagree": 0}, "mean_difference": -0.02, "mean_absolute_difference_as_percent_of_the_mean_size": 3.7, "mean_absolute_difference_in_changes_between_members_as_percent_of_their_mean_size": 7.0}, "DD-PBE0 against r²SCAN": {"on_each_member's_sign": {"agree": 1, "disagree": 0, "too_close_to_tell": 1}, "on_each_pair's_order": {"agree": 1, "disagree": 0}, "mean_difference": -0.405, "mean_absolute_difference_as_percent_of_the_mean_size": 75.7, "mean_absolute_difference_in_changes_between_members_as_percent_of_their_mean_size": 12.3}, "HISS against r²SCAN": {"on_each_member's_sign": {"agree": 0, "disagree": 0, "too_close_to_tell": 2}, "on_each_pair's_order": {"agree": 1, "disagree": 0}, "mean_difference": -0.68, "mean_absolute_difference_as_percent_of_the_mean_size": 127.1, "mean_absolute_difference_in_changes_between_members_as_percent_of_their_mean_size": 14.0}, "HSE06, relaxed against r²SCAN": {"on_each_member's_sign": {"agree": 1, "disagree": 0, "too_close_to_tell": 1}, "on_each_pair's_order": {"agree": 1, "disagree": 0}, "mean_difference": -0.06, "mean_absolute_difference_as_percent_of_the_mean_size": 11.2, "mean_absolute_difference_in_changes_between_members_as_percent_of_their_mean_size": 10.5}}}, {"quantity": "the mean over sites of the energy of filling the same site's vacancy from ½N₂, from charge +2 to −1, with electrons at the conduction edge, in eV", "methods_and_checks": ["Plane-wave PAW DFT in our DFT code, in periodic amorphous cells of about 72 metal atoms that a learned potential quenched and r²SCAN relaxed. r²SCAN found the structures, and the hybrids are single points there. DD-PBE0 has 1/ε∞ of exact exchange, and HISS is a double range-separated hybrid. Each site is an O that was chosen at random, apart from its cell's others. \"HSE06, relaxed\" is no single point, but has each structure converged again in HSE06. At each charge DFT relaxed starting structures about the site. Where a first round of those gave a form of the wanted sort, with an even number of electrons, a learned potential proposed more. The lowest form of that sort was taken, which needn't be the lowest in the cell. Where hops were searched, it then settled, step by step, into any lower minimum that it reaches with its charge kept, either over less than 0.2 eV or, if that minimum is no hop away, by a way no higher than its lowest hop. The film wasn't annealed about it. At −1 it's the ion N³⁻ at the chosen O's site, or within 2.5 Å of it. At 0 that N has one hole, and at +1 it's bonded to a neighbouring O, wherever the two then lie. A lone N with two holes, or one that is bonded to several O, wasn't searched. A single hole counts as trapped if two atoms have at least 0.45 of its spin in r²SCAN, by Hirshfeld's moments. r²SCAN tends to spread a hole, and to distort the film too little about it. It may find none where a hybrid would, and the hybrids' single points may bind one too weakly. That, or a missed form, would make the correlation energy U too low. A formation energy has the Fermi level at the same method's conduction edge, counts N from ½N₂ and O from ½O₂ at rest, and has Kumagai and Oba's correction for a charge's images. A level (q/q′) is the Fermi level at which those charges' lowest forms tie. Unless they say otherwise, levels are counted from the same method's conduction edge in the perfect cell, with its atoms at rest, so a positive one is in the band. The valence edge is that cell's highest filled level, and a level under it means that the holes would rather be in the band. Two charges' forms may lie at different places, and what is calculated from both then includes the energy of that move. A site that has no such form, as one that traps nothing, has no value. Two sites that lead to one form count once. The methods share their sites, so they can agree on a difference that is only the sites' scatter. At 30 sites of ten such defects in three compositions, r²SCAN's search was repeated with up to twice the starts and other random shakes. Of their 55 forms, 51 kept their energy within 0.05 eV. The other four differed by 0.3 to 0.5 eV (20 to 35% of r²SCAN's mean gap), two each way, so a search can miss a lower form. In cells four times as large, relaxed again in r²SCAN at the lower cutoff and with no new search, 55 formation energies moved by 0.13 eV, and 39 levels by 0.12 (root mean squares; both about 9% of that gap). Those of charged added O, of two holes and of two trapped electrons moved by up to 0.5. At the same structures, 16 r²SCAN levels differed in VASP by 0.04 eV, and 47 formation energies by 0.08 (root mean squares; 3 and 6% of that gap). From each method's conduction edge, 27 two-electron levels of added O, and of N, F or Cl in an O's place, lay on average 0.60 eV higher in r²SCAN than in the RPA with G₀W₀'s edge, and 0.42 higher in HSE06 (20 and 14% of G₀W₀'s gap). DD-PBE0's and HISS's differed from the RPA's by 2 and 4% of it (root mean squares). No energy or level of this defect in an amorphous film was compared with a measurement, so those and their trends with composition are unchecked. In crystals, the enthalpies of making Zn₃N₂, GaN and InN from their metals' oxides and N₂, with O₂ given off, were compared with measured ones, at 298 K and with r²SCAN's harmonic modes. HSE06's were 8% too low (0.39 eV for each N; a root mean square), which misses our bar of 0.2 eV, DD-PBE0's 8%, r²SCAN's 6% and HISS's 3%. HSE06's changes between metals were off by 22% of the measured changes, within our bar of 50%. In crystalline ZnO, the (0/−1) level's depth under the conduction edge was compared with a measured optical threshold. HSE06's was 45% too shallow (0.95 eV), which misses our bar of 0.3 eV, r²SCAN's 72%, DD-PBE0's 30% and HISS's 27%, though a threshold can overstate a level's depth. There HSE06 puts most of the neutral form's hole on N, as is observed. The level's change between oxides is unchecked. HSE06's gap of amorphous InGaZnO₄ is 21% under measured ones, and DD-PBE0's and HISS's are 8 to 9% over."], "members": [{"member": "In:Ga:Zn = 3:1:1, cooled at 10 K/ps", "note": "Over 11 of 16 sites, with a standard error of about 0.31. Those that have it needn't be typical.", "r²SCAN": 1.65, "HSE06": 1.32, "DD-PBE0": 0.3, "HISS": 0.11, "HSE06, relaxed": 1.21}, {"member": "In:Ga:Zn = 3:2:1, cooled at 10 K/ps", "note": "Over 13 of 16 sites, with a standard error of about 0.18.", "r²SCAN": 0.72, "HSE06": 0.34, "DD-PBE0": -0.78, "HISS": -0.95, "HSE06, relaxed": 0.22}], "agreement": {"margin": 0.44, "all methods": {"on_each_member's_sign": {"agree": 0, "disagree": 1, "too_close_to_tell": 1}, "on_each_pair's_order": {"agree": 1, "disagree": 0}}, "HSE06 against r²SCAN": {"on_each_member's_sign": {"agree": 1, "disagree": 0, "too_close_to_tell": 1}, "on_each_pair's_order": {"agree": 1, "disagree": 0}, "mean_difference": -0.355, "mean_absolute_difference_as_percent_of_the_mean_size": 30.0, "mean_absolute_difference_in_changes_between_members_as_percent_of_their_mean_size": 5.4}, "DD-PBE0 against r²SCAN": {"on_each_member's_sign": {"agree": 0, "disagree": 1, "too_close_to_tell": 1}, "on_each_pair's_order": {"agree": 1, "disagree": 0}, "mean_difference": -1.42, "mean_absolute_difference_as_percent_of_the_mean_size": 120.3, "mean_absolute_difference_in_changes_between_members_as_percent_of_their_mean_size": 16.1}, "HISS against r²SCAN": {"on_each_member's_sign": {"agree": 0, "disagree": 1, "too_close_to_tell": 1}, "on_each_pair's_order": {"agree": 1, "disagree": 0}, "mean_difference": -1.6, "mean_absolute_difference_as_percent_of_the_mean_size": 135.4, "mean_absolute_difference_in_changes_between_members_as_percent_of_their_mean_size": 14.0}, "HSE06, relaxed against r²SCAN": {"on_each_member's_sign": {"agree": 1, "disagree": 0, "too_close_to_tell": 1}, "on_each_pair's_order": {"agree": 1, "disagree": 0}, "mean_difference": -0.47, "mean_absolute_difference_as_percent_of_the_mean_size": 39.7, "mean_absolute_difference_in_changes_between_members_as_percent_of_their_mean_size": 6.5}}}]}